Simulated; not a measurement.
{"material": "amorphous SiO₂/largely crystalline HfO₂ with an oxide layer of 50% Tb and 50% Ti", "family": "dipole layers between amorphous silica and largely crystalline hafnia", "design": {"dopant": "Tb", "codopant": "Ti", "share": 50}, "added_cations_1e14_per_cm2": {"Tb": 3.63, "Ti": 3.63}, "method": "Learned potentials made this structure. NEP89 quenched the two films, and PET-MAD relaxed them, and then, with every mass set to 25 u, melted the middle of the stack at 5000 K, held it at 3200 K for 4.5 ps, cooled it to 1400 K in 9 ps and then to 100 K, and relaxed it. r²SCAN in our DFT code at 500 eV (PAW, Γ point, dipole correction) then relaxed it for up to 12 steps, towards 0.12 eV/Å. Atoms tagged 0 stayed where the potentials put them, and those tagged 2 moved as one body. The undoped stacks' and crystalline oxides' values were calculated beforehand in our DFT code, with the same PAW files. A threshold shift is the vacuum step of a blank, which is the same stack with a layer of HfO₂, less this stack's. The learned potential is poor for open 4f shells, so it melted Y in place of Tb, and only the DFT relaxation tells the two apart. There Tb is trivalent, with its 4f electrons held in the core, so their levels are left out of the gap.", "check_against_measurements": "This method missed its check: for six elements, differences between mean shifts were 0.32 V off, where 0.25 was allowed and predicting no change gives 0.44. That supports a large change's direction, and not its size. The other quantities are unchecked. No measured shift was compared for Tb. Measured with Ti alone, in other stacks: about +0.25 V for 1 nm of its oxide (Maeng et al., Applied Physics Letters 96, 082905, 2010).", "limits": "There is no silicon channel, gate metal or fixed charge, and the layer was put at the interface by hand. The potentials have no explicit long-range electrostatics. PET-MAD's energies favour large dipoles more than r²SCAN's do, so it probably exaggerates differences between layers. The slab's free faces can set its gap. The melt's height is fixed by an assumed volume for each oxide, which the added thickness mostly repeats.", "note": "This is one small glass. Its step scatters from glass to glass by 0.6 to 1.2 V, depending on the layer, so only the mean of many is a prediction. A state's shares are as our DFT code divides it among the atoms, and another division would give other shares.", "caution": "Some of these results are doubtful; see the notes after them.", "zero_of_the_shifts": "The blank only adds HfO₂ to HfO₂, which should shift nothing, yet its vacuum step lies 0.26 ± 0.05 V from that of the stack with no layer, for an unknown cause. So the zero of these shifts is unsure by about that much, and those from the blank were mostly more negative than the measured ones. This layer's mean shift is negative from the blank and positive from the stack with no layer, so the calculation doesn't show which way it moves a threshold.", "threshold_shift_of_all_cells_V": {"mean": -0.234, "standard_error": 0.068, "cells": 128, "mean_from_the_stack_with_no_layer": 0.031}, "r2SCAN": {"vacuum_step_hafnia_less_silica_eV": -1.261, "slab_gap_eV": 2.702, "highest_filled_state_shares": {"Si": 0.0, "O": 0.96, "Hf": 0.04, "Ti": 0.0, "Tb": 0.0}, "lowest_empty_state_shares": {"Si": 0.01, "O": 0.24, "Hf": 0.02, "Ti": 0.72, "Tb": 0.01}, "threshold_shift_V": -0.572, "largest_force_left_eV_per_angstrom": 0.104, "dopants": {"Tb": {"effective_coordination_number": 4.96, "oxygen_bond_angstrom": 2.247, "share_of_its_oxygens_on_Si": 0.58, "share_of_its_oxygens_on_Hf": 0.53}, "Ti": {"effective_coordination_number": 4.6, "oxygen_bond_angstrom": 1.897, "share_of_its_oxygens_on_Si": 0.29, "share_of_its_oxygens_on_Hf": 0.71}}, "Si_O_Si_bridges": 42, "oxygens_on_one_Si": 13, "O_O_bonds": 0}, "structure_from_the_learned_potentials": {"cell_angstrom": [10.5, 10.5, 29.0], "elements": "Si O O O O Si O Si O O O O O O O O Si O O O O Si Si O Si Si Si Si O O O O O O O O O Si O O O Si Si O O O Si O Si Si Si Si O O Si O O O O O O O Si Si O O Si Si O Si O O Hf O O O Hf O O Hf O Hf Hf Hf O O O Hf Hf Hf O O O O O O O O O O O Hf O Hf Hf O O O Hf Hf O Hf O Hf O O O O O Hf Hf O O O O O Hf O O O O Hf Hf O Hf O O O O O O O Hf Hf Ti O Ti Tb O O O Ti O Tb Ti O O Tb O O O O O O O Tb", "tags": "1111100110011010000000000111011101111111110010011001101101101011000000012121111111212112121212121221222211211111112122222122211122122111222212221111111111111111111111", "positions_angstrom": [[1.046, 0.178, 11.54], [5.061, 4.28, 11.144], [8.392, 7.062, 15.105], [0.144, 7.105, 10.964], [4.074, 0.195, 10.226], [8.188, 0.898, 6.734], [1.486, 5.811, 5.086], [4.015, 0.179, 11.837], [1.984, 5.412, 12.166], [5.612, 6.841, 7.082], [10.018, 4.666, 8.345], [4.535, 10.102, 15.294], [9.274, 5.267, 13.24], [2.063, 1.444, 7.705], [8.831, 9.013, 10.3], [3.98, 1.221, 5.757], [5.26, 0.381, 6.328], [0.76, 6.857, 7.401], [5.217, 0.581, 7.928], [10.128, 4.132, 5.838], [8.543, 2.496, 7.061], [6.962, 6.324, 7.88], [1.515, 7.2, 5.995], [6.756, 0.891, 5.922], [4.861, 9.972, 9.036], [1.645, 6.51, 10.977], [0.16, 2.616, 10.562], [8.304, 8.501, 16.18], [9.312, 0.175, 5.76], [2.465, 0.403, 12.287], [3.821, 4.386, 13.961], [4.561, 9.246, 12.361], [3.102, 7.544, 6.208], [2.754, 5.999, 15.937], [4.664, 1.539, 12.431], [0.277, 9.411, 12.128], [6.278, 9.43, 9.666], [8.533, 4.358, 12.089], [1.408, 10.383, 9.974], [1.693, 3.081, 10.526], [6.308, 5.641, 9.197], [6.1, 10.425, 15.746], [1.259, 4.335, 5.799], [4.125, 8.691, 8.343], [1.764, 5.746, 9.576], [7.865, 5.227, 7.015], [2.407, 1.551, 6.075], [8.935, 7.839, 12.76], [9.446, 6.744, 13.84], [0.943, 5.465, 8.222], [9.067, 4.085, 7.094], [7.761, 9.154, 9.062], [6.633, 8.854, 15.757], [0.387, 9.993, 7.624], [9.747, 8.364, 11.462], [10.065, 1.854, 16.723], [1.448, 0.438, 5.379], [9.605, 3.769, 11.006], [5.296, 6.866, 11.443], [7.754, 7.709, 8.313], [7.713, 3.188, 12.785], [8.077, 10.421, 8.079], [6.011, 5.528, 10.789], [4.094, 7.686, 12.151], [0.643, 8.482, 5.442], [5.111, 9.277, 6.003], [0.287, 9.986, 6.001], [4.492, 8.036, 6.886], [2.027, 2.975, 5.341], [0.948, 0.635, 8.626], [1.867, 4.512, 7.302], [7.506, 5.411, 11.407], [8.465, 9.558, 22.376], [0.541, 6.799, 14.339], [4.584, 9.551, 23.862], [6.095, 9.133, 19.656], [9.716, 0.677, 19.72], [6.132, 0.723, 17.169], [7.989, 7.657, 17.603], [0.195, 10.453, 16.343], [10.049, 8.375, 16.215], [4.544, 7.734, 19.766], [0.63, 0.796, 23.473], [7.997, 2.087, 16.8], [7.35, 0.809, 22.093], [8.606, 6.09, 20.21], [6.033, 6.313, 19.59], [5.882, 0.804, 23.487], [4.99, 4.338, 19.859], [3.222, 6.042, 22.382], [3.046, 9.122, 20.17], [1.775, 9.544, 23.9], [4.005, 0.7, 18.835], [4.584, 6.046, 23.864], [4.056, 8.186, 17.868], [1.777, 6.041, 23.901], [0.322, 9.912, 18.339], [7.03, 6.058, 23.914], [1.78, 2.543, 23.9], [0.973, 1.615, 19.566], [4.634, 4.301, 21.899], [0.633, 7.794, 23.478], [4.631, 0.799, 21.901], [0.632, 4.294, 23.476], [4.394, 4.295, 16.03], [5.542, 5.961, 15.995], [4.588, 2.553, 23.856], [6.033, 2.705, 19.591], [5.933, 0.751, 19.213], [2.346, 9.308, 18.328], [3.369, 5.996, 20.026], [2.545, 2.159, 18.676], [1.824, 3.495, 17.25], [9.398, 4.304, 19.728], [9.877, 0.808, 21.889], [3.398, 3.037, 20.222], [9.882, 7.803, 21.894], [4.635, 7.794, 21.904], [9.835, 9.558, 23.847], [5.881, 4.304, 23.489], [8.468, 6.057, 22.382], [8.642, 10.166, 16.196], [7.353, 7.806, 22.096], [7.03, 2.555, 23.909], [7.027, 9.555, 23.906], [8.682, 9.443, 20.245], [2.074, 5.384, 18.303], [8.9, 2.511, 20.357], [2.104, 0.794, 22.085], [9.836, 6.052, 23.855], [8.293, 3.886, 18.052], [8.466, 2.558, 22.378], [3.22, 9.545, 22.383], [8.09, 1.032, 18.547], [7.697, 7.802, 19.582], [1.345, 0.635, 14.778], [9.879, 4.306, 21.893], [2.108, 7.793, 22.092], [7.352, 4.311, 22.098], [2.104, 4.294, 22.087], [4.043, 4.406, 18.026], [9.838, 2.554, 23.849], [5.883, 7.801, 23.491], [3.22, 2.546, 22.378], [2.29, 5.483, 14.048], [10.385, 1.785, 9.153], [1.0, 7.283, 16.24], [3.279, 3.416, 11.814], [2.213, 0.62, 17.163], [3.856, 2.3, 15.485], [8.933, 3.72, 15.598], [0.231, 3.756, 16.067], [2.095, 8.796, 16.11], [4.367, 7.786, 15.687], [2.983, 0.751, 15.473], [0.232, 5.486, 16.826], [6.293, 3.482, 15.981], [6.028, 2.614, 13.772], [0.788, 4.604, 19.463], [1.504, 7.338, 18.126], [6.896, 1.001, 14.844], [3.638, 7.15, 13.626], [1.203, 4.092, 14.558], [2.773, 7.662, 11.179], [0.083, 1.454, 11.727], [7.635, 5.325, 16.463]]}, "structure_after_r2SCAN": {"cell_angstrom": [10.5, 10.5, 29.0], "elements": "Si O O O O Si O Si O O O O O O O O Si O O O O Si Si O Si Si Si Si O O O O O O O O O Si O O O Si Si O O O Si O Si Si Si Si O O Si O O O O O O O Si Si O O Si Si O Si O O Hf O O O Hf O O Hf O Hf Hf Hf O O O Hf Hf Hf O O O O O O O O O O O Hf O Hf Hf O O O Hf Hf O Hf O Hf O O O O O Hf Hf O O O O O Hf O O O O Hf Hf O Hf O O O O O O O Hf Hf Ti O Ti Tb O O O Ti O Tb Ti O O Tb O O O O O O O Tb", "tags": "1111100110011010000000000111011101111111110010011001101101101011000000012121111111212112121212121221222211211111112122222122211122122111222212221111111111111111111111", "positions_angstrom": [[1.022, 0.126, 11.537], [5.018, 4.212, 11.048], [8.331, 6.793, 15.081], [0.122, 7.026, 10.982], [4.048, 0.139, 10.236], [8.188, 0.898, 6.734], [1.486, 5.811, 5.086], [3.989, 0.061, 11.845], [1.934, 5.275, 12.154], [5.612, 6.841, 7.082], [10.018, 4.666, 8.345], [4.446, 9.789, 15.282], [9.238, 5.088, 13.219], [2.063, 1.444, 7.705], [8.805, 8.957, 10.33], [3.98, 1.221, 5.757], [5.26, 0.381, 6.328], [0.76, 6.857, 7.401], [5.217, 0.581, 7.928], [10.128, 4.132, 5.838], [8.543, 2.496, 7.061], [6.962, 6.324, 7.88], [1.515, 7.2, 5.995], [6.756, 0.891, 5.922], [4.861, 9.972, 9.036], [1.615, 6.408, 11.0], [0.155, 2.572, 10.538], [8.22, 8.163, 16.197], [9.312, 0.175, 5.76], [2.446, 0.332, 12.29], [3.749, 4.148, 13.94], [4.5, 9.122, 12.378], [3.102, 7.544, 6.208], [2.684, 5.7, 15.927], [4.681, 1.397, 12.428], [0.246, 9.359, 12.116], [6.279, 9.439, 9.667], [8.5, 4.217, 12.046], [1.398, 10.367, 9.97], [1.684, 3.024, 10.456], [6.328, 5.636, 9.195], [6.01, 10.097, 15.721], [1.259, 4.335, 5.799], [4.125, 8.691, 8.343], [1.763, 5.706, 9.573], [7.865, 5.227, 7.015], [2.407, 1.551, 6.075], [8.952, 7.717, 12.794], [9.42, 6.555, 13.83], [0.943, 5.465, 8.222], [9.067, 4.085, 7.094], [7.762, 9.149, 9.069], [6.538, 8.525, 15.778], [0.387, 9.993, 7.624], [9.726, 8.286, 11.484], [9.958, 1.5, 16.694], [1.448, 0.438, 5.379], [9.587, 3.717, 10.944], [5.284, 6.783, 11.453], [7.754, 7.709, 8.313], [7.728, 2.99, 12.687], [8.077, 10.421, 8.079], [5.987, 5.458, 10.77], [4.057, 7.551, 12.176], [0.643, 8.482, 5.442], [5.111, 9.277, 6.003], [0.287, 9.986, 6.001], [4.492, 8.036, 6.886], [2.027, 2.975, 5.341], [0.948, 0.635, 8.626], [1.867, 4.512, 7.302], [7.454, 5.288, 11.431], [8.38, 9.065, 22.362], [0.503, 6.584, 14.338], [4.499, 9.058, 23.848], [6.003, 8.684, 19.661], [9.617, 0.226, 19.711], [6.008, 0.372, 17.156], [7.898, 7.275, 17.602], [0.125, 10.103, 16.343], [9.975, 8.043, 16.28], [4.451, 7.276, 19.764], [0.545, 0.303, 23.459], [7.926, 1.728, 16.852], [7.264, 0.316, 22.079], [8.5, 5.606, 20.189], [5.929, 5.851, 19.574], [5.796, 0.311, 23.473], [4.875, 3.876, 19.838], [3.137, 5.549, 22.368], [2.969, 8.664, 20.19], [1.69, 9.051, 23.887], [3.828, 0.214, 18.809], [4.499, 5.552, 23.85], [3.981, 7.8, 17.886], [1.691, 5.548, 23.887], [0.297, 9.558, 18.35], [6.944, 5.564, 23.901], [1.694, 2.049, 23.886], [0.821, 1.311, 19.528], [4.549, 3.808, 21.885], [0.547, 7.301, 23.464], [4.545, 0.306, 21.887], [0.546, 3.801, 23.463], [4.319, 3.968, 16.008], [5.486, 5.615, 15.999], [4.502, 2.06, 23.842], [5.893, 2.233, 19.528], [5.777, 0.283, 19.177], [2.349, 9.016, 18.338], [3.277, 5.535, 20.028], [2.39, 1.813, 18.621], [1.672, 3.169, 17.229], [9.333, 3.838, 19.744], [9.792, 0.315, 21.875], [3.309, 2.564, 20.194], [9.796, 7.31, 21.88], [4.549, 7.3, 21.89], [9.749, 9.064, 23.833], [5.796, 3.811, 23.475], [8.382, 5.564, 22.368], [8.557, 9.811, 16.192], [7.267, 7.312, 22.082], [6.945, 2.062, 23.895], [6.942, 9.062, 23.892], [8.607, 8.967, 20.228], [1.98, 5.034, 18.308], [8.785, 2.048, 20.347], [2.018, 0.301, 22.071], [9.75, 5.559, 23.841], [8.225, 3.47, 18.043], [8.38, 2.065, 22.364], [3.135, 9.052, 22.37], [8.0, 0.577, 18.537], [7.608, 7.344, 19.59], [1.234, 0.272, 14.754], [9.794, 3.813, 21.879], [2.022, 7.299, 22.078], [7.267, 3.818, 22.084], [2.018, 3.8, 22.073], [3.921, 3.99, 17.998], [9.752, 2.061, 23.835], [5.798, 7.308, 23.477], [3.135, 2.052, 22.365], [2.221, 5.253, 14.042], [10.353, 1.746, 9.137], [0.939, 6.974, 16.287], [3.302, 3.265, 11.772], [2.115, 0.325, 17.113], [3.738, 1.997, 15.461], [8.83, 3.374, 15.553], [0.132, 3.456, 16.01], [2.023, 8.486, 16.151], [4.314, 7.462, 15.709], [2.882, 0.438, 15.422], [0.108, 5.166, 16.792], [6.209, 3.146, 15.988], [6.107, 2.355, 13.777], [0.699, 4.252, 19.461], [1.459, 6.984, 18.136], [6.828, 0.657, 14.824], [3.605, 6.94, 13.621], [1.12, 3.861, 14.528], [2.741, 7.554, 11.209], [0.09, 1.424, 11.72], [7.59, 4.993, 16.467]]}, "notes_on_the_results": {"known_limit": "Where our DFT code holds a lanthanide's 4f shell in the core, it uses pslibrary's PAW files with an added f projector. That projector was set by agreement with VASP, so a repeat in VASP isn't wholly independent. "}, "run_times": ["melt and quench of 2 cells with the learned potential PET-MAD, 64 runs (166 atoms): 2,041 to 7,983 s each on 4 vCPUs (AMD EPYC, Intel Xeon).", "r²SCAN relaxation in our DFT code, 128 runs (166 atoms): 125 to 1,268 s each on 16 vCPUs (AMD EPYC, Intel Xeon).", "HSE06 single point in our DFT code, 4 runs (166 atoms): 578 to 921 s each on 16 vCPUs (AMD EPYC, Intel Xeon)."]}